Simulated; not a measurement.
{"formula": "Rb2VTeSe2", "space_group": "C2/m", "property": "magnetic ground state among collinear orders", "method": {"name": "r²SCAN+rVV10", "program": "dft", "known_error": "On insulators without a U in our tests, it told rightly whether a magnet has a net moment or is an antiferromagnet in 124 of 135, missed measured ordered moments by 0.4 μB on average, and gave an order to 9 of 22 that really have none. Its competing phases and elements may have used any of our builds. Put on one zero, their energies agreed within 0.13 meV per atom in nine of ten, but about one magnetic run in fifty ended in another state."}, "notes": ["The moments are spins alone, and a site's is that within a sphere whose radius is about 0.4 of its atom's shortest bond.", "The values with spin–orbit coupling rest on a further run, with no atom moved and the spins started along c. All the others leave it out.", "Without a U, the gap in r²SCAN+rVV10 of a compound with moments on an open d shell can be several times too narrow."], "caution": "Some of these results are doubtful; see the notes after them.", "structure": {"cell": {"a": 13.931, "b": 7.301, "c": 10.175, "beta": 125.41}, "sites": [["Rb", "4i", 0.0784, 0, 0.3589], ["Rb", "4i", 0.2786, 0, 0.1627], ["V", "4i", 0.3944, 0, 0.8387], ["Te", "4i", 0.3982, 0, 0.5958], ["Se", "4g", 0, 0.2424, 0], ["Se", "4i", 0.2087, 0, 0.7752]], "relaxed_in": "r²SCAN+rVV10", "starting_structure": "a calculated one from the Open Quantum Materials Database"}, "values": {"magnetic_order": "antiferromagnetic", "kind_of_order_is_decided_in_this_method": true, "net_moment_μB_per_formula_unit": 0.0, "site_moments_μB": {"V": [0.5, -0.5]}, "with_spin_orbit": {"sizes_of_spin_moments_μB": {"V": 0.5}}, "without_it_on_the_same_k_points": {"sizes_of_spin_moments_μB": {"V": 0.5}}, "list_of_orders": [{"order": "the ground state's order (spins opposed in all of the V–V pairs at 2.87 Å, half at 6.70 Å and half at 7.46 Å)", "energy_meV_per_magnetic_atom": -100}, {"order": "spins opposed in all of the V–V pairs at 2.87 Å, none at 6.70 Å and none at 7.46 Å", "energy_meV_per_magnetic_atom": -99}, {"order": "spins opposed in all of the V–V pairs at 2.87 Å, all at 6.70 Å and all at 7.46 Å", "energy_meV_per_magnetic_atom": -99}, {"order": "spins opposed in none of the V–V pairs at 2.87 Å, all at 6.70 Å and none at 7.46 Å (1.0 μB on V)", "energy_meV_per_magnetic_atom": -0.1}, {"order": "parallel spins (1.0 μB on V)", "energy_meV_per_magnetic_atom": 0}]}, "ground_state": {"method": "r²SCAN+rVV10", "program": "dft", "energy_above_hull_meV_per_atom": 27}, "notes_on_the_results": {"notes": ["By their coarse meshes of k-points, the list's energies can be several meV off.", "The crystal's relaxation began in space group P-1 with 12 atoms in the primitive cell, and ended within 0.03 Å of the higher symmetry of space group C2/m.", "Spins are opposed in all of the V–V pairs at 2.87 Å. The spins form (1 −1 1) layers 2.0 to 2.3 Å apart, two up and two down.", "This is the lowest state found from 17 collinear starts. The list's distances and energies, per V, are from rougher runs with fewer k-points, on one structure close to the final one. With the two compared states relaxed and with the full k-points, this state lies 64 meV per V below parallel spins. The list leaves out further states, from +0.9 up. In the list, the state at 0 is a metal."]}}